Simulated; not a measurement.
{"formula": "C9H15NO7S", "space_group": "P1", "property": "effective masses", "method": {"name": "r²SCAN+rVV10 without spin–orbit coupling or phonons, as the bare bands' conductivity masses, averaged over each edge's carriers at 300 K", "program": "The DFT code and BoltzTraP2 26.3.1"}, "notes": ["A carrier's mass is the harmonic mean over directions.", "The distance to the next band is the least at one k-point, among the states within 0.1 eV of the edge.", "A density-of-states mass gives the effective density of states at 300 K, and can lie under the conductivity mass where a band isn't parabolic.", "Coordinates of k are in the reciprocal axes of the conventional cell.", "The remaining notes are on the crystal's structure and ground state.", "In a crystal of molecules, the gap in r²SCAN+rVV10 was typically 35 to 45% narrower than by G₀W₀ in our tests."], "caution": "Some of these results are doubtful; see the notes after them.", "structure": {"cell": {"a": 5.954, "b": 6.548, "c": 7.263, "alpha": 80.19, "beta": 84.43, "gamma": 88.48}, "sites": [["C", "1a", 0, 0, 0], ["C", "1a", 0.0205, 0.7904, 0.9345], ["C", "1a", 0.1571, 0.4956, 0.654], ["C", "1a", 0.6021, 0.759, 0.0383], ["C", "1a", 0.6301, 0.0814, 0.8544], ["C", "1a", 0.7543, 0.067, 0.031], ["C", "1a", 0.7929, 0.6551, 0.5412], ["C", "1a", 0.8261, 0.6428, 0.0084], ["C", "1a", 0.9462, 0.6203, 0.6968], ["H", "1a", 0.0973, 0.1169, 0.9011], ["H", "1a", 0.1112, 0.3402, 0.6378], ["H", "1a", 0.1805, 0.7178, 0.9717], ["H", "1a", 0.2273, 0.9605, 0.5456], ["H", "1a", 0.2475, 0.5677, 0.5217], ["H", "1a", 0.2683, 0.4859, 0.7662], ["H", "1a", 0.4528, -0.0098, 0.3737], ["H", "1a", 0.467, 0.6532, 0.1033], ["H", "1a", 0.4931, 0.195, 0.8557], ["H", "1a", 0.6456, 0.7436, 0.5844], ["H", "1a", 0.7401, 0.1158, 0.7241], ["H", "1a", 0.7361, 0.2063, 0.0933], ["H", "1a", 0.7407, 0.5057, 0.5134], ["H", "1a", 0.858, 0.5443, 0.1411], ["H", "1a", 0.8803, 0.7392, 0.4135], ["O", "1a", 0.009, 0.8178, 0.7367], ["O", "1a", 0.1043, 0.9619, 0.176], ["O", "1a", 0.2636, 0.309, 0.1428], ["O", "1a", 0.535, 0.878, 0.8712], ["O", "1a", 0.6362, 0.9034, 0.1576], ["O", "1a", 0.8236, 0.5181, 0.8671], ["O", "1a", 0.9366, 0.2079, 0.3748], ["N", "1a", 0.31, 0.0526, 0.4325], ["S", "1a", 0.146, 0.1539, 0.279]], "relaxed_in": "r²SCAN+rVV10", "starting_structure": "a measured one from the Crystallography Open Database"}, "values": {"electron_mass_mₑ": 1.2, "electron_masses_by_direction_mₑ": {"at 16° from [1−10]": 0.88, "at 13° from [11−1]": 0.99, "at 17° from [101]": 2.4}, "electron_density_of_states_mass_mₑ": 1.9, "effective_density_of_conduction_states_at_300_K_per_cm3": 6.5e+19, "conduction_bottom_at": "near k = (0.11, 0.1, 0.2)", "distance_to_the_next_conduction_band_eV": 0.74, "hole_mass_mₑ": 10, "hole_masses_by_direction_mₑ": {"at 11° from c": 5.1, "at 17° from the normal to the ac plane": 16, "at 15° from a": 30}, "hole_density_of_states_mass_mₑ": 7.9, "effective_density_of_valence_states_at_300_K_per_cm3": 5.5e+20, "valence_top_at": "zone-boundary point k = (0.5, 0.5, 0.5)", "distance_to_the_next_valence_band_eV": 0.44}, "ground_state": {"method": "r²SCAN+rVV10", "program": "dft", "energy_above_hull_meV_per_atom": 252, "magnetic_order": "none"}, "notes_on_the_results": {"on_the_method": {"known_error": "We have no test on crystals of molecules or on bands as narrow as its holes', whose masses depend strongly on the functional, and whose real carriers often hop as small polarons."}}, "run_times": {"this_property": ["r²SCAN+rVV10 single point with band energies, 6 runs (33 atoms, 36 k-points): from 8 s (bands at 1 k-point) to 30 s (bands at 287 k-points) on 16 vCPUs (AMD EPYC), summing to 2.1 min.", "BoltzTraP2, band interpolation and Boltzmann transport (33 atoms, 2 bands, 614 irreducible k-points): 6 s on 4 vCPUs (AMD EPYC).", "Together these used 35 vCPU-minutes."]}}